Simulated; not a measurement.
{"material": "amorphous Hf₀.₈B₀.₂O₁.₉ on GaN", "family": "amorphous insulators on GaN and silicon carbide", "design": {"channel": "GaN", "host": "Hf", "guest": "B", "share": 0.2, "nitrogen": 0}, "what": "one periodic stack of amorphous Hf₀.₈B₀.₂O₁.₉ and GaN(0001), with two interfaces", "formula": "Ga120Hf32B8H18N120O85", "method": "Quenched from the melt with the learned potential PET-MAD, and partly relaxed in r²SCAN with the channel's inner planes held. The barriers use this stack's line-up, HSE06 edges for the channel, and dielectric-dependent PBE0 edges for the vibrating glass. The channel is two mirrored halves, whose backs are capped with hydrogen and face each other across a gap.", "check_against_measurements": {"summary": "Barriers for holes were compared with 18 photoemission values from three groups, mostly of simple oxides on GaN. A change of insulator within one group's values was 0.63 eV off, against 1.03 eV for predicting no change, but among the metal oxides alone it was hardly better than predicting no change. Barriers for electrons failed the same check (1.6 eV off, no better than no change), and oxynitrides, the interface's own dipole and the other properties are unchecked.", "properties": {"barrier for holes": {"bar": "missed, with an error in a change of 0.63 eV, where 0.5 was allowed and predicting no change gives 1.03", "least_change_taken_as_resolved": "0.65 eV"}}, "failed": {"barrier for electrons": "an error in a change of 1.63 eV, against a bar of 0.50 and 1.60 for predicting no change"}}, "known_limit": "Against 12 measured cases on GaN and SiC, ten of this method's conduction edges were within about 0.8 eV, as often high as low. MgO's was about 3 eV too low, and that of an oxide of Al and Ti 1.5 eV too high. So a change in the barrier for electrons between insulators was no better than predicting none.", "caveats": ["By our own rule, a cell is partly crystallised if its cations' strongest Bragg peak is over half a perfect crystal's. Glassy ones have 0.15 to 0.4 of it, and some lie between.", "The hybrid's gaps of these glasses can miss those of real films by about 2 eV either way. Silica's is 9.9 eV against a measured 8.9 (Afanas'ev and Stesmans, 2000), and MgO's barriers on GaN are 2.3 eV for holes and 0.1 for electrons, against a measured 1.2 and 2.8 (Supardan and colleagues, 2019)."], "against_photoemission": "This very pair wasn't compared. In the check's HfO₂ on GaN, the barrier for holes is 0.31 eV above the median of 2 series of measurements (whose values span 1.3 eV). This design may miss by another amount.", "quench_ps": 13.8, "partly_crystallised": false, "strongest_bragg_peak_of_the_cations": 0.234, "barriers_ev": {"electrons": 1.759, "holes": 1.408}, "r2scan_gap_at_one_k_point_ev": 2.325, "largest_force_left_ev_angstrom": 0.068, "structure_from_learned_potential": {"lattice_angstrom": [[9.567, 5.524, 0.0], [-9.567, 5.524, 0.0], [0.0, 0.0, 45.718]], "sites_fractional": [["Ga", 0.0034, 0.5052, 0.6117], ["Ga", 0.1644, 0.8361, 0.6164], ["Ga", 1.0, 0.0028, 0.6152], ["Ga", 0.1668, 0.3346, 0.6137], ["Ga", 0.3291, 0.6674, 0.6128], ["Ga", 0.3356, 0.1726, 0.6163], ["Ga", 0.4978, 0.5019, 0.6099], ["Ga", 0.6666, 0.8339, 0.6123], ["Ga", 0.4991, 0.9999, 0.6137], ["Ga", 0.6668, 0.3336, 0.6113], ["Ga", 0.8355, 0.6657, 0.612], ["Ga", 0.8342, 0.1695, 0.6148], ["N", 0.1684, 0.6753, 0.5988], ["N", 0.3318, 0.0032, 0.6015], ["N", 0.1694, 0.1691, 0.6002], ["N", 0.3296, 0.502, 0.5989], ["N", 0.4981, 0.8323, 0.5996], ["N", 0.4985, 0.3339, 0.599], ["N", 0.6691, 0.668, 0.5988], ["N", 0.8323, 0.0012, 0.5998], ["N", 0.6659, 0.1644, 0.5996], ["N", 0.8352, 0.5001, 0.5985], ["N", 0.0007, 0.8361, 0.6005], ["N", 0.0019, 0.3369, 0.5997], ["Ga", 0.1673, 0.6688, 0.5567], ["Ga", 0.3325, 0.0004, 0.558], ["Ga", 0.1675, 0.1669, 0.5576], ["Ga", 0.3318, 0.5, 0.5564], ["Ga", 0.4996, 0.8332, 0.5568], ["Ga", 0.4988, 0.332, 0.5566], ["Ga", 0.6675, 0.6673, 0.5563], ["Ga", 0.8339, 0.0006, 0.5573], ["Ga", 0.6669, 0.1656, 0.557], ["Ga", 0.8338, 0.5001, 0.5562], ["Ga", 0.0012, 0.8345, 0.5575], ["Ga", 0.0003, 0.3334, 0.557], ["N", 0.0, 0.5, 0.5429], ["N", 0.1667, 0.8333, 0.5429], ["N", 0.0, 0.0, 0.5429], ["N", 0.1667, 0.3333, 0.5429], ["N", 0.3333, 0.6667, 0.5429], ["N", 0.3333, 0.1667, 0.5429], ["N", 0.5, 0.5, 0.5429], ["N", 0.6667, 0.8333, 0.5429], ["N", 0.5, 0.0, 0.5429], ["N", 0.6667, 0.3333, 0.5429], ["N", 0.8333, 0.6667, 0.5429], ["N", 0.8333, 0.1667, 0.5429], ["Ga", 0.0, 0.5, 0.5001], ["Ga", 0.1667, 0.8333, 0.5001], ["Ga", 0.0, 0.0, 0.5001], ["Ga", 0.1667, 0.3333, 0.5001], ["Ga", 0.3333, 0.6667, 0.5001], ["Ga", 0.3333, 0.1667, 0.5001], ["Ga", 0.5, 0.5, 0.5001], ["Ga", 0.6667, 0.8333, 0.5001], ["Ga", 0.5, 0.0, 0.5001], ["Ga", 0.6667, 0.3333, 0.5001], ["Ga", 0.8333, 0.6667, 0.5001], ["Ga", 0.8333, 0.1667, 0.5001], ["N", 0.1667, 0.6667, 0.4861], ["N", 0.3333, 1.0, 0.4861], ["N", 0.1667, 0.1667, 0.4861], ["N", 0.3333, 0.5, 0.4861], ["N", 0.5, 0.8333, 0.4861], ["N", 0.5, 0.3333, 0.4861], ["N", 0.6667, 0.6667, 0.4861], ["N", 0.8333, 1.0, 0.4861], ["N", 0.6667, 0.1667, 0.4861], ["N", 0.8333, 0.5, 0.4861], ["N", 0.0, 0.8333, 0.4861], ["N", 1.0, 0.3333, 0.4861], ["Ga", 0.1667, 0.6667, 0.4433], ["Ga", 0.3333, 1.0, 0.4433], ["Ga", 0.1667, 0.1667, 0.4433], ["Ga", 0.3333, 0.5, 0.4433], ["Ga", 0.5, 0.8333, 0.4433], ["Ga", 0.5, 0.3333, 0.4433], ["Ga", 0.6667, 0.6667, 0.4433], ["Ga", 0.8333, 1.0, 0.4433], ["Ga", 0.6667, 0.1667, 0.4433], ["Ga", 0.8333, 0.5, 0.4433], ["Ga", 0.0, 0.8333, 0.4433], ["Ga", 1.0, 0.3333, 0.4433], ["N", 0.0, 0.5, 0.4293], ["N", 0.1667, 0.8333, 0.4293], ["N", 0.0, 0.0, 0.4293], ["N", 0.1667, 0.3333, 0.4293], ["N", 0.3333, 0.6667, 0.4293], ["N", 0.3333, 0.1667, 0.4293], ["N", 0.5, 0.5, 0.4293], ["N", 0.6667, 0.8333, 0.4293], ["N", 0.5, 0.0, 0.4293], ["N", 0.6667, 0.3333, 0.4293], ["N", 0.8333, 0.6667, 0.4293], ["N", 0.8333, 0.1667, 0.4293], ["Ga", 0.0, 0.5, 0.3865], ["Ga", 0.1667, 0.8333, 0.3865], ["Ga", 0.0, 0.0, 0.3865], ["Ga", 0.1667, 0.3333, 0.3865], ["Ga", 0.3333, 0.6667, 0.3865], ["Ga", 0.3333, 0.1667, 0.3865], ["Ga", 0.5, 0.5, 0.3865], ["Ga", 0.6667, 0.8333, 0.3865], ["Ga", 0.5, 0.0, 0.3865], ["Ga", 0.6667, 0.3333, 0.3865], ["Ga", 0.8333, 0.6667, 0.3865], ["Ga", 0.8333, 0.1667, 0.3865], ["N", 0.1667, 0.6667, 0.3725], ["N", 0.3333, 1.0, 0.3725], ["N", 0.1667, 0.1667, 0.3725], ["N", 0.3333, 0.5, 0.3725], ["N", 0.5, 0.8333, 0.3725], ["N", 0.5, 0.3333, 0.3725], ["N", 0.6667, 0.6667, 0.3725], ["N", 0.8333, 1.0, 0.3725], ["N", 0.6667, 0.1667, 0.3725], ["N", 0.8333, 0.5, 0.3725], ["N", 0.0, 0.8333, 0.3725], ["N", 1.0, 0.3333, 0.3725], ["H", 0.3333, 1.0, 0.3502], ["H", 0.1667, 0.1667, 0.3502], ["H", 0.3333, 0.5, 0.3502], ["H", 0.5, 0.8333, 0.3502], ["H", 0.6667, 0.6667, 0.3502], ["H", 0.6667, 0.1667, 0.3502], ["H", 0.8333, 0.5, 0.3502], ["H", 0.0, 0.8333, 0.3502], ["H", 1.0, 0.3333, 0.3502], ["Ga", 0.9899, 0.4945, 0.9983], ["Ga", 0.1636, 0.827, 0.0021], ["Ga", 0.9961, 0.9901, 0.9976], ["Ga", 0.1605, 0.3303, 0.0001], ["Ga", 0.3312, 0.6647, 0.0012], ["Ga", 0.3216, 0.1579, 0.0033], ["Ga", 0.4922, 0.4945, 0.9998], ["Ga", 0.6638, 0.8313, 0.0016], ["Ga", 0.4953, 0.9967, 0.0013], ["Ga", 0.6543, 0.3251, 0.001], ["Ga", 0.8257, 0.6596, 0.9976], ["Ga", 0.8279, 0.162, 0.0012], ["N", 0.1593, 0.6572, 0.0139], ["N", 0.3282, 0.9946, 0.0155], ["N", 0.155, 0.1609, 0.0142], ["N", 0.3275, 0.4966, 0.0142], ["N", 0.4973, 0.8299, 0.0153], ["N", 0.4897, 0.3271, 0.0151], ["N", 0.662, 0.6613, 0.0132], ["N", 0.8334, 0.9961, 0.0137], ["N", 0.6618, 0.1636, 0.0148], ["N", 0.8254, 0.4947, 0.0129], ["N", 0.9927, 0.8227, 0.0137], ["N", 0.9943, 0.3325, 0.0135], ["Ga", 0.1655, 0.6648, 0.0568], ["Ga", 0.3332, 0.9993, 0.0576], ["Ga", 0.1641, 0.1657, 0.0568], ["Ga", 0.3328, 0.4995, 0.0567], ["Ga", 0.4999, 0.833, 0.0573], ["Ga", 0.499, 0.333, 0.0573], ["Ga", 0.6666, 0.6657, 0.0563], ["Ga", 0.8343, 0.9997, 0.0565], ["Ga", 0.6662, 0.1665, 0.0571], ["Ga", 0.833, 0.5001, 0.0561], ["Ga", 0.9984, 0.8319, 0.0564], ["Ga", 0.9996, 0.334, 0.0564], ["N", 0.0, 0.5, 0.0708], ["N", 0.1667, 0.8333, 0.0708], ["N", 0.0, 0.0, 0.0708], ["N", 0.1667, 0.3333, 0.0708], ["N", 0.3333, 0.6667, 0.0708], ["N", 0.3333, 0.1667, 0.0708], ["N", 0.5, 0.5, 0.0708], ["N", 0.6667, 0.8333, 0.0708], ["N", 0.5, 0.0, 0.0708], ["N", 0.6667, 0.3333, 0.0708], ["N", 0.8333, 0.6667, 0.0708], ["N", 0.8333, 0.1667, 0.0708], ["Ga", 0.0, 0.5, 0.1136], ["Ga", 0.1667, 0.8333, 0.1136], ["Ga", 0.0, 0.0, 0.1136], ["Ga", 0.1667, 0.3333, 0.1136], ["Ga", 0.3333, 0.6667, 0.1136], ["Ga", 0.3333, 0.1667, 0.1136], ["Ga", 0.5, 0.5, 0.1136], ["Ga", 0.6667, 0.8333, 0.1136], ["Ga", 0.5, 0.0, 0.1136], ["Ga", 0.6667, 0.3333, 0.1136], ["Ga", 0.8333, 0.6667, 0.1136], ["Ga", 0.8333, 0.1667, 0.1136], ["N", 0.1667, 0.6667, 0.1276], ["N", 0.3333, 1.0, 0.1276], ["N", 0.1667, 0.1667, 0.1276], ["N", 0.3333, 0.5, 0.1276], ["N", 0.5, 0.8333, 0.1276], ["N", 0.5, 0.3333, 0.1276], ["N", 0.6667, 0.6667, 0.1276], ["N", 0.8333, 1.0, 0.1276], ["N", 0.6667, 0.1667, 0.1276], ["N", 0.8333, 0.5, 0.1276], ["N", 0.0, 0.8333, 0.1276], ["N", 1.0, 0.3333, 0.1276], ["Ga", 0.1667, 0.6667, 0.1704], ["Ga", 0.3333, 1.0, 0.1704], ["Ga", 0.1667, 0.1667, 0.1704], ["Ga", 0.3333, 0.5, 0.1704], ["Ga", 0.5, 0.8333, 0.1704], ["Ga", 0.5, 0.3333, 0.1704], ["Ga", 0.6667, 0.6667, 0.1704], ["Ga", 0.8333, 1.0, 0.1704], ["Ga", 0.6667, 0.1667, 0.1704], ["Ga", 0.8333, 0.5, 0.1704], ["Ga", 0.0, 0.8333, 0.1704], ["Ga", 1.0, 0.3333, 0.1704], ["N", 0.0, 0.5, 0.1844], ["N", 0.1667, 0.8333, 0.1844], ["N", 0.0, 0.0, 0.1844], ["N", 0.1667, 0.3333, 0.1844], ["N", 0.3333, 0.6667, 0.1844], ["N", 0.3333, 0.1667, 0.1844], ["N", 0.5, 0.5, 0.1844], ["N", 0.6667, 0.8333, 0.1844], ["N", 0.5, 0.0, 0.1844], ["N", 0.6667, 0.3333, 0.1844], ["N", 0.8333, 0.6667, 0.1844], ["N", 0.8333, 0.1667, 0.1844], ["Ga", 0.0, 0.5, 0.2272], ["Ga", 0.1667, 0.8333, 0.2272], ["Ga", 0.0, 0.0, 0.2272], ["Ga", 0.1667, 0.3333, 0.2272], ["Ga", 0.3333, 0.6667, 0.2272], ["Ga", 0.3333, 0.1667, 0.2272], ["Ga", 0.5, 0.5, 0.2272], ["Ga", 0.6667, 0.8333, 0.2272], ["Ga", 0.5, 0.0, 0.2272], ["Ga", 0.6667, 0.3333, 0.2272], ["Ga", 0.8333, 0.6667, 0.2272], ["Ga", 0.8333, 0.1667, 0.2272], ["N", 0.1667, 0.6667, 0.2412], ["N", 0.3333, 1.0, 0.2412], ["N", 0.1667, 0.1667, 0.2412], ["N", 0.3333, 0.5, 0.2412], ["N", 0.5, 0.8333, 0.2412], ["N", 0.5, 0.3333, 0.2412], ["N", 0.6667, 0.6667, 0.2412], ["N", 0.8333, 1.0, 0.2412], ["N", 0.6667, 0.1667, 0.2412], ["N", 0.8333, 0.5, 0.2412], ["N", 0.0, 0.8333, 0.2412], ["N", 1.0, 0.3333, 0.2412], ["H", 0.3333, 1.0, 0.2635], ["H", 0.1667, 0.1667, 0.2635], ["H", 0.3333, 0.5, 0.2635], ["H", 0.5, 0.8333, 0.2635], ["H", 0.6667, 0.6667, 0.2635], ["H", 0.6667, 0.1667, 0.2635], ["H", 0.8333, 0.5, 0.2635], ["H", 0.0, 0.8333, 0.2635], ["H", 1.0, 0.3333, 0.2635], ["Hf", 0.9726, 0.6591, 0.6868], ["O", 0.835, 0.0282, 0.7548], ["O", 0.3878, 0.7848, 0.8175], ["O", 0.611, 0.6018, 0.8182], ["Hf", 0.235, 0.7069, 0.7334], ["O", 0.8438, 0.5536, 0.7822], ["O", 0.1198, 0.4757, 0.8038], ["O", 0.0012, 0.9397, 0.9591], ["O", 0.3567, 0.5398, 0.7919], ["O", 0.6248, 0.3293, 0.9614], ["O", 0.6115, 0.0142, 0.9083], ["B", 0.1676, 0.604, 0.6659], ["O", 0.9546, 0.1662, 0.8142], ["O", 0.1876, 0.2354, 0.7067], ["Hf", 0.7509, 0.7616, 0.93], ["O", 0.8713, 0.8035, 0.8916], ["B", 0.2217, 0.5127, 0.7845], ["O", 0.3539, 0.5363, 0.7045], ["Hf", 0.3469, 0.3835, 0.6814], ["O", 0.2888, 0.1339, 0.9631], ["O", 0.9336, 0.2241, 0.7181], ["O", 0.189, 0.834, 0.8518], ["O", 0.123, 0.3428, 0.8588], ["B", 0.8838, 0.096, 0.7276], ["O", 0.7659, 0.2868, 0.9114], ["Hf", 0.1657, 0.9631, 0.9356], ["O", 0.3512, 0.1817, 0.6582], ["O", 0.5591, 0.4521, 0.697], ["O", 0.4698, 0.0307, 0.8585], ["O", 0.7938, 0.6351, 0.9553], ["Hf", 0.6641, 0.6491, 0.6738], ["O", 0.263, 0.8556, 0.7661], ["Hf", 0.4686, 0.9229, 0.7811], ["O", 0.4368, 0.7636, 0.7528], ["Hf", 0.3722, 0.5461, 0.8971], ["Hf", 0.5519, 0.1621, 0.8955], ["O", 0.4657, 0.4695, 0.9604], ["O", 0.0049, 0.0255, 0.6541], ["O", 0.3392, 0.3574, 0.7463], ["Hf", 0.7704, 0.4512, 0.9316], ["O", 0.8441, 0.4758, 0.7023], ["O", 0.8288, 0.6526, 0.6528], ["O", 0.8225, 0.3403, 0.804], ["Hf", 0.8216, 0.1418, 0.9216], ["O", 0.643, 0.67, 0.7613], ["O", 0.1579, 0.8453, 0.6584], ["Hf", 0.1467, 0.2016, 0.878], ["O", 0.4362, 0.0791, 0.8036], ["O", 0.783, 0.1869, 0.8522], ["O", 0.4752, 0.9693, 0.6539], ["Hf", 0.1398, 0.9275, 0.7508], ["O", 0.644, 0.0253, 0.8074], ["B", 0.1226, 0.3524, 0.9331], ["O", 0.0776, 0.0177, 0.9025], ["O", 0.8893, 0.001, 0.7074], ["Hf", 0.1642, 0.6584, 0.9362], ["O", 0.6609, 0.8314, 0.9607], ["Hf", 0.3668, 0.821, 0.8608], ["Hf", 0.9983, 0.1707, 0.6774], ["Hf", 0.4324, 0.5719, 0.7456], ["O", 0.2578, 0.1599, 0.85], ["O", 0.3643, 0.0919, 0.9139], ["O", 0.1785, 0.3343, 0.6549], ["O", 0.307, 0.3372, 0.9068], ["Hf", 0.2655, 0.0165, 0.8282], ["O", 0.5976, 0.2906, 0.8598], ["Hf", 0.6315, 0.1942, 0.8249], ["O", 0.5975, 0.7342, 0.707], ["O", 0.8443, 0.6568, 0.8374], ["O", 0.0415, 0.5562, 0.651], ["O", 0.5885, 0.8304, 0.8521], ["Hf", 0.9787, 0.0483, 0.7864], ["O", 0.3007, 0.6603, 0.6544], ["Hf", 0.9795, 0.6849, 0.8706], ["O", 0.1819, 0.8208, 0.9618], ["Hf", 0.5077, 0.8498, 0.9377], ["O", 0.6394, 0.8035, 0.6528], ["O", 0.3464, 0.7609, 0.906], ["O", 0.3554, 0.8494, 0.7032], ["O", 0.6352, 0.998, 0.7059], ["O", 0.8372, 0.9639, 0.9163], ["O", 0.3363, 0.6897, 0.9607], ["B", 0.7785, 0.4347, 0.7975], ["O", 0.2096, 0.5299, 0.7548], ["B", 0.2217, 0.2437, 0.7361], ["O", 0.1852, 0.4879, 0.9208], ["O", 0.9259, 0.8428, 0.7617], ["B", 0.5793, 0.0662, 0.7209], ["O", 0.32, 0.6126, 0.8612], ["O", 0.8219, 0.1611, 0.9619], ["O", 0.0317, 0.2464, 0.9146], ["Hf", 0.4631, 0.6434, 0.8299], ["O", 0.6691, 0.3331, 0.6504], ["O", 0.6495, 0.391, 0.8113], ["Hf", 0.7689, 0.0014, 0.8384], ["O", 0.9313, 0.0349, 0.8683], ["O", 0.1255, 0.9814, 0.7979], ["B", 0.9276, 0.9516, 0.8936], ["Hf", 0.9866, 0.3645, 0.835], ["O", 0.4894, 0.5126, 0.65], ["O", 0.7914, 0.5498, 0.8913], ["Hf", 0.5093, 0.8409, 0.6808], ["Hf", 0.6522, 0.4942, 0.8535], ["O", 0.8313, 0.7227, 0.7042], ["O", 0.863, 0.1892, 0.6537], ["O", 0.1389, 0.6042, 0.695], ["O", 0.9761, 0.5139, 0.9555], ["O", 0.1485, 0.3286, 0.9603], ["Hf", 0.3252, 0.0056, 0.6795], ["O", 0.4864, 0.5166, 0.8647], ["O", 0.5744, 0.3576, 0.9103], ["O", 0.1344, 0.131, 0.7542], ["O", 0.5675, 0.0642, 0.7499], ["O", 0.0894, 0.7549, 0.9101], ["Hf", 0.7755, 0.8245, 0.7317], ["Hf", 0.422, 0.3022, 0.9386], ["O", 0.9924, 0.5222, 0.8586], ["O", 0.5544, 0.6871, 0.9147], ["O", 0.4974, 0.9851, 0.962], ["O", 0.0716, 0.748, 0.7266], ["Hf", 0.7869, 0.6933, 0.7949], ["Hf", 0.6562, 0.3424, 0.6906], ["O", 0.5338, 0.1437, 0.7042], ["O", 0.2436, 0.0237, 0.7158], ["O", 0.8253, 0.8891, 0.8102]]}, "structure_after_r2scan": {"lattice_angstrom": [[9.567, 5.524, 0.0], [-9.567, 5.524, 0.0], [0.0, 0.0, 45.718]], "sites_fractional": [["Ga", 0.0059, 0.5057, 0.6119], ["Ga", 0.1681, 0.8377, 0.6164], ["Ga", 0.0041, 0.0063, 0.6148], ["Ga", 0.1729, 0.3385, 0.614], ["Ga", 0.3319, 0.669, 0.6125], ["Ga", 0.3393, 0.1716, 0.6156], ["Ga", 0.5011, 0.5037, 0.6112], ["Ga", 0.6698, 0.8352, 0.6128], ["Ga", 0.5023, 0.999, 0.6145], ["Ga", 0.6692, 0.3354, 0.6119], ["Ga", 0.8401, 0.6676, 0.6118], ["Ga", 0.8381, 0.172, 0.6146], ["N", 0.1704, 0.6759, 0.5988], ["N", 0.3357, 0.0021, 0.601], ["N", 0.1738, 0.1724, 0.6002], ["N", 0.3347, 0.5047, 0.5989], ["N", 0.5017, 0.8328, 0.5997], ["N", 0.502, 0.3368, 0.5993], ["N", 0.6724, 0.6693, 0.5992], ["N", 0.8349, 0.0027, 0.5999], ["N", 0.668, 0.166, 0.6001], ["N", 0.8382, 0.5012, 0.5985], ["N", 0.0047, 0.8388, 0.6004], ["N", 0.0066, 0.339, 0.5996], ["Ga", 0.1674, 0.6689, 0.5567], ["Ga", 0.3332, 1.0, 0.558], ["Ga", 0.1681, 0.1676, 0.5576], ["Ga", 0.3326, 0.5002, 0.5565], ["Ga", 0.5001, 0.8334, 0.557], ["Ga", 0.4993, 0.3328, 0.5568], ["Ga", 0.6677, 0.6674, 0.5566], ["Ga", 0.834, 0.0007, 0.5574], ["Ga", 0.6668, 0.1658, 0.5573], ["Ga", 0.8341, 0.5001, 0.5563], ["Ga", 0.0018, 0.835, 0.5575], ["Ga", 0.0011, 0.3339, 0.5571], ["N", 0.0, 0.5, 0.5429], ["N", 0.1667, 0.8333, 0.5429], ["N", 0.0, 0.0, 0.5429], ["N", 0.1667, 0.3333, 0.5429], ["N", 0.3333, 0.6667, 0.5429], ["N", 0.3333, 0.1667, 0.5429], ["N", 0.5, 0.5, 0.5429], ["N", 0.6667, 0.8333, 0.5429], ["N", 0.5, 0.0, 0.5429], ["N", 0.6667, 0.3333, 0.5429], ["N", 0.8333, 0.6667, 0.5429], ["N", 0.8333, 0.1667, 0.5429], ["Ga", 0.0, 0.5, 0.5001], ["Ga", 0.1667, 0.8333, 0.5001], ["Ga", 0.0, 0.0, 0.5001], ["Ga", 0.1667, 0.3333, 0.5001], ["Ga", 0.3333, 0.6667, 0.5001], ["Ga", 0.3333, 0.1667, 0.5001], ["Ga", 0.5, 0.5, 0.5001], ["Ga", 0.6667, 0.8333, 0.5001], ["Ga", 0.5, 0.0, 0.5001], ["Ga", 0.6667, 0.3333, 0.5001], ["Ga", 0.8333, 0.6667, 0.5001], ["Ga", 0.8333, 0.1667, 0.5001], ["N", 0.1667, 0.6667, 0.4861], ["N", 0.3333, 1.0, 0.4861], ["N", 0.1667, 0.1667, 0.4861], ["N", 0.3333, 0.5, 0.4861], ["N", 0.5, 0.8333, 0.4861], ["N", 0.5, 0.3333, 0.4861], ["N", 0.6667, 0.6667, 0.4861], ["N", 0.8333, 1.0, 0.4861], ["N", 0.6667, 0.1667, 0.4861], ["N", 0.8333, 0.5, 0.4861], ["N", 0.0, 0.8333, 0.4861], ["N", 1.0, 0.3333, 0.4861], ["Ga", 0.1667, 0.6667, 0.4433], ["Ga", 0.3333, 1.0, 0.4433], ["Ga", 0.1667, 0.1667, 0.4433], ["Ga", 0.3333, 0.5, 0.4433], ["Ga", 0.5, 0.8333, 0.4433], ["Ga", 0.5, 0.3333, 0.4433], ["Ga", 0.6667, 0.6667, 0.4433], ["Ga", 0.8333, 1.0, 0.4433], ["Ga", 0.6667, 0.1667, 0.4433], ["Ga", 0.8333, 0.5, 0.4433], ["Ga", 0.0, 0.8333, 0.4433], ["Ga", 1.0, 0.3333, 0.4433], ["N", 0.0, 0.5, 0.4293], ["N", 0.1667, 0.8333, 0.4293], ["N", 0.0, 0.0, 0.4293], ["N", 0.1667, 0.3333, 0.4293], ["N", 0.3333, 0.6667, 0.4293], ["N", 0.3333, 0.1667, 0.4293], ["N", 0.5, 0.5, 0.4293], ["N", 0.6667, 0.8333, 0.4293], ["N", 0.5, 0.0, 0.4293], ["N", 0.6667, 0.3333, 0.4293], ["N", 0.8333, 0.6667, 0.4293], ["N", 0.8333, 0.1667, 0.4293], ["Ga", 0.0, 0.5, 0.3865], ["Ga", 0.1667, 0.8333, 0.3865], ["Ga", 0.0, 0.0, 0.3865], ["Ga", 0.1667, 0.3333, 0.3865], ["Ga", 0.3333, 0.6667, 0.3865], ["Ga", 0.3333, 0.1667, 0.3865], ["Ga", 0.5, 0.5, 0.3865], ["Ga", 0.6667, 0.8333, 0.3865], ["Ga", 0.5, 0.0, 0.3865], ["Ga", 0.6667, 0.3333, 0.3865], ["Ga", 0.8333, 0.6667, 0.3865], ["Ga", 0.8333, 0.1667, 0.3865], ["N", 0.1667, 0.6667, 0.3725], ["N", 0.3333, 1.0, 0.3725], ["N", 0.1667, 0.1667, 0.3725], ["N", 0.3333, 0.5, 0.3725], ["N", 0.5, 0.8333, 0.3725], ["N", 0.5, 0.3333, 0.3725], ["N", 0.6667, 0.6667, 0.3725], ["N", 0.8333, 1.0, 0.3725], ["N", 0.6667, 0.1667, 0.3725], ["N", 0.8333, 0.5, 0.3725], ["N", 0.0, 0.8333, 0.3725], ["N", 1.0, 0.3333, 0.3725], ["H", 0.3333, 1.0, 0.3502], ["H", 0.1667, 0.1667, 0.3502], ["H", 0.3333, 0.5, 0.3502], ["H", 0.5, 0.8333, 0.3502], ["H", 0.6667, 0.6667, 0.3502], ["H", 0.6667, 0.1667, 0.3502], ["H", 0.8333, 0.5, 0.3502], ["H", 0.0, 0.8333, 0.3502], ["H", 1.0, 0.3333, 0.3502], ["Ga", 0.994, 0.497, 0.9975], ["Ga", 0.1657, 0.8286, 0.0024], ["Ga", 0.9962, 0.9902, 0.9972], ["Ga", 0.1623, 0.3326, 0.9999], ["Ga", 0.335, 0.6676, 0.0012], ["Ga", 0.3233, 0.1598, 0.0034], ["Ga", 0.4943, 0.4968, 0.9994], ["Ga", 0.6669, 0.8346, 0.0019], ["Ga", 0.4977, 0.9989, 0.0012], ["Ga", 0.6577, 0.3271, 0.0006], ["Ga", 0.8283, 0.6608, 0.9975], ["Ga", 0.8308, 0.1645, 0.001], ["N", 0.1622, 0.659, 0.0138], ["N", 0.3303, 0.9965, 0.0155], ["N", 0.1557, 0.1619, 0.0138], ["N", 0.3301, 0.4986, 0.0141], ["N", 0.5003, 0.8327, 0.0154], ["N", 0.4926, 0.329, 0.0147], ["N", 0.6645, 0.6635, 0.013], ["N", 0.8364, 0.9993, 0.0139], ["N", 0.6645, 0.1657, 0.0147], ["N", 0.8288, 0.4964, 0.0125], ["N", 0.995, 0.8249, 0.0137], ["N", 0.9967, 0.335, 0.0135], ["Ga", 0.1656, 0.6647, 0.0567], ["Ga", 0.3335, 0.9996, 0.0576], ["Ga", 0.1638, 0.1658, 0.0566], ["Ga", 0.3331, 0.4997, 0.0566], ["Ga", 0.5001, 0.8334, 0.0574], ["Ga", 0.4994, 0.3333, 0.0571], ["Ga", 0.6667, 0.6659, 0.0562], ["Ga", 0.8349, 0.0004, 0.0566], ["Ga", 0.6665, 0.1667, 0.057], ["Ga", 0.8335, 0.5002, 0.056], ["Ga", 0.9985, 0.8323, 0.0564], ["Ga", 0.9999, 0.3345, 0.0563], ["N", 0.0, 0.5, 0.0708], ["N", 0.1667, 0.8333, 0.0708], ["N", 0.0, 0.0, 0.0708], ["N", 0.1667, 0.3333, 0.0708], ["N", 0.3333, 0.6667, 0.0708], ["N", 0.3333, 0.1667, 0.0708], ["N", 0.5, 0.5, 0.0708], ["N", 0.6667, 0.8333, 0.0708], ["N", 0.5, 0.0, 0.0708], ["N", 0.6667, 0.3333, 0.0708], ["N", 0.8333, 0.6667, 0.0708], ["N", 0.8333, 0.1667, 0.0708], ["Ga", 0.0, 0.5, 0.1136], ["Ga", 0.1667, 0.8333, 0.1136], ["Ga", 0.0, 0.0, 0.1136], ["Ga", 0.1667, 0.3333, 0.1136], ["Ga", 0.3333, 0.6667, 0.1136], ["Ga", 0.3333, 0.1667, 0.1136], ["Ga", 0.5, 0.5, 0.1136], ["Ga", 0.6667, 0.8333, 0.1136], ["Ga", 0.5, 0.0, 0.1136], ["Ga", 0.6667, 0.3333, 0.1136], ["Ga", 0.8333, 0.6667, 0.1136], ["Ga", 0.8333, 0.1667, 0.1136], ["N", 0.1667, 0.6667, 0.1276], ["N", 0.3333, 1.0, 0.1276], ["N", 0.1667, 0.1667, 0.1276], ["N", 0.3333, 0.5, 0.1276], ["N", 0.5, 0.8333, 0.1276], ["N", 0.5, 0.3333, 0.1276], ["N", 0.6667, 0.6667, 0.1276], ["N", 0.8333, 1.0, 0.1276], ["N", 0.6667, 0.1667, 0.1276], ["N", 0.8333, 0.5, 0.1276], ["N", 0.0, 0.8333, 0.1276], ["N", 1.0, 0.3333, 0.1276], ["Ga", 0.1667, 0.6667, 0.1704], ["Ga", 0.3333, 1.0, 0.1704], ["Ga", 0.1667, 0.1667, 0.1704], ["Ga", 0.3333, 0.5, 0.1704], ["Ga", 0.5, 0.8333, 0.1704], ["Ga", 0.5, 0.3333, 0.1704], ["Ga", 0.6667, 0.6667, 0.1704], ["Ga", 0.8333, 1.0, 0.1704], ["Ga", 0.6667, 0.1667, 0.1704], ["Ga", 0.8333, 0.5, 0.1704], ["Ga", 0.0, 0.8333, 0.1704], ["Ga", 1.0, 0.3333, 0.1704], ["N", 0.0, 0.5, 0.1844], ["N", 0.1667, 0.8333, 0.1844], ["N", 0.0, 0.0, 0.1844], ["N", 0.1667, 0.3333, 0.1844], ["N", 0.3333, 0.6667, 0.1844], ["N", 0.3333, 0.1667, 0.1844], ["N", 0.5, 0.5, 0.1844], ["N", 0.6667, 0.8333, 0.1844], ["N", 0.5, 0.0, 0.1844], ["N", 0.6667, 0.3333, 0.1844], ["N", 0.8333, 0.6667, 0.1844], ["N", 0.8333, 0.1667, 0.1844], ["Ga", 0.0, 0.5, 0.2272], ["Ga", 0.1667, 0.8333, 0.2272], ["Ga", 0.0, 0.0, 0.2272], ["Ga", 0.1667, 0.3333, 0.2272], ["Ga", 0.3333, 0.6667, 0.2272], ["Ga", 0.3333, 0.1667, 0.2272], ["Ga", 0.5, 0.5, 0.2272], ["Ga", 0.6667, 0.8333, 0.2272], ["Ga", 0.5, 0.0, 0.2272], ["Ga", 0.6667, 0.3333, 0.2272], ["Ga", 0.8333, 0.6667, 0.2272], ["Ga", 0.8333, 0.1667, 0.2272], ["N", 0.1667, 0.6667, 0.2412], ["N", 0.3333, 1.0, 0.2412], ["N", 0.1667, 0.1667, 0.2412], ["N", 0.3333, 0.5, 0.2412], ["N", 0.5, 0.8333, 0.2412], ["N", 0.5, 0.3333, 0.2412], ["N", 0.6667, 0.6667, 0.2412], ["N", 0.8333, 1.0, 0.2412], ["N", 0.6667, 0.1667, 0.2412], ["N", 0.8333, 0.5, 0.2412], ["N", 0.0, 0.8333, 0.2412], ["N", 1.0, 0.3333, 0.2412], ["H", 0.3333, 1.0, 0.2635], ["H", 0.1667, 0.1667, 0.2635], ["H", 0.3333, 0.5, 0.2635], ["H", 0.5, 0.8333, 0.2635], ["H", 0.6667, 0.6667, 0.2635], ["H", 0.6667, 0.1667, 0.2635], ["H", 0.8333, 0.5, 0.2635], ["H", 0.0, 0.8333, 0.2635], ["H", 1.0, 0.3333, 0.2635], ["Hf", 0.988, 0.6676, 0.6872], ["O", 0.8707, 0.053, 0.755], ["O", 0.4165, 0.8055, 0.8205], ["O", 0.6354, 0.6087, 0.818], ["Hf", 0.2524, 0.7107, 0.733], ["O", 0.8909, 0.5879, 0.7832], ["O", 0.1703, 0.5062, 0.8069], ["O", 0.9909, 0.9321, 0.9579], ["O", 0.401, 0.5672, 0.7914], ["O", 0.6328, 0.3327, 0.9607], ["O", 0.6272, 0.0279, 0.9087], ["B", 0.1719, 0.6048, 0.6657], ["O", 0.9962, 0.193, 0.8136], ["O", 0.2028, 0.251, 0.7042], ["Hf", 0.7824, 0.7896, 0.9325], ["O", 0.897, 0.8188, 0.8934], ["B", 0.2636, 0.5365, 0.7857], ["O", 0.3807, 0.6024, 0.7044], ["Hf", 0.3602, 0.4296, 0.6852], ["O", 0.2906, 0.1377, 0.9633], ["O", 0.9518, 0.2434, 0.7172], ["O", 0.186, 0.848, 0.8485], ["O", 0.1573, 0.3637, 0.8599], ["B", 0.9076, 0.1173, 0.7273], ["O", 0.7796, 0.2974, 0.9101], ["Hf", 0.1779, 0.97, 0.9355], ["O", 0.3628, 0.1697, 0.6557], ["O", 0.5708, 0.4701, 0.6972], ["O", 0.4562, 0.0189, 0.8615], ["O", 0.8011, 0.6388, 0.9553], ["Hf", 0.6858, 0.6616, 0.6743], ["O", 0.2892, 0.8652, 0.7665], ["Hf", 0.4947, 0.9408, 0.7819], ["O", 0.4668, 0.7844, 0.7535], ["Hf", 0.4015, 0.5576, 0.8988], ["Hf", 0.5611, 0.166, 0.8943], ["O", 0.472, 0.4714, 0.9601], ["O", 0.0153, 0.0365, 0.6535], ["O", 0.3696, 0.3952, 0.7371], ["Hf", 0.7817, 0.4582, 0.9308], ["O", 0.8484, 0.4857, 0.7021], ["O", 0.8427, 0.6603, 0.6525], ["O", 0.8702, 0.3695, 0.8029], ["Hf", 0.8388, 0.1583, 0.9212], ["O", 0.6789, 0.697, 0.7627], ["O", 0.1656, 0.8448, 0.6585], ["Hf", 0.172, 0.2164, 0.8784], ["O", 0.473, 0.1007, 0.8048], ["O", 0.8175, 0.2084, 0.851], ["O", 0.4814, 0.961, 0.6544], ["Hf", 0.1704, 0.9393, 0.7508], ["O", 0.6774, 0.0432, 0.8066], ["B", 0.1382, 0.3671, 0.9328], ["O", 0.0968, 0.0367, 0.9044], ["O", 0.9088, 0.0201, 0.7068], ["Hf", 0.1814, 0.669, 0.9361], ["O", 0.6793, 0.8515, 0.9614], ["Hf", 0.3422, 0.8112, 0.861], ["Hf", 0.0122, 0.1848, 0.6761], ["Hf", 0.4756, 0.6094, 0.7464], ["O", 0.2883, 0.1813, 0.8508], ["O", 0.3774, 0.1001, 0.9151], ["O", 0.1931, 0.354, 0.6553], ["O", 0.3276, 0.347, 0.9076], ["Hf", 0.3, 0.0412, 0.8287], ["O", 0.615, 0.2915, 0.8574], ["Hf", 0.6772, 0.22, 0.8225], ["O", 0.6278, 0.7451, 0.7094], ["O", 0.8652, 0.6706, 0.8383], ["O", 0.0446, 0.555, 0.6513], ["O", 0.6484, 0.8428, 0.849], ["Hf", 0.0218, 0.0779, 0.7851], ["O", 0.3034, 0.6601, 0.6537], ["Hf", 0.9965, 0.702, 0.8711], ["O", 0.1836, 0.8239, 0.9623], ["Hf", 0.5234, 0.863, 0.9373], ["O", 0.6492, 0.8076, 0.6536], ["O", 0.3602, 0.7754, 0.9069], ["O", 0.3673, 0.8565, 0.7041], ["O", 0.6435, 0.9956, 0.7067], ["O", 0.8528, 0.9826, 0.9136], ["O", 0.3492, 0.7011, 0.9611], ["B", 0.8265, 0.4656, 0.7973], ["O", 0.2394, 0.5445, 0.7564], ["B", 0.2464, 0.2695, 0.7329], ["O", 0.208, 0.5025, 0.9208], ["O", 0.9618, 0.8671, 0.7612], ["B", 0.5957, 0.0731, 0.7206], ["O", 0.3561, 0.6326, 0.8634], ["O", 0.8319, 0.1708, 0.9616], ["O", 0.048, 0.2633, 0.9138], ["Hf", 0.4995, 0.6668, 0.8321], ["O", 0.6761, 0.3482, 0.6509], ["O", 0.6945, 0.4151, 0.8106], ["Hf", 0.8088, 0.0223, 0.8366], ["O", 0.9633, 0.048, 0.867], ["O", 0.1709, 0.0149, 0.7962], ["B", 0.9495, 0.968, 0.8935], ["Hf", 0.0266, 0.3897, 0.8355], ["O", 0.4978, 0.5252, 0.6513], ["O", 0.812, 0.5554, 0.8905], ["Hf", 0.5141, 0.8314, 0.6831], ["Hf", 0.6731, 0.5016, 0.853], ["O", 0.8607, 0.7444, 0.7035], ["O", 0.872, 0.1976, 0.6532], ["O", 0.1467, 0.6073, 0.695], ["O", 0.987, 0.52, 0.9545], ["O", 0.1555, 0.3411, 0.9604], ["Hf", 0.3382, 0.0075, 0.6788], ["O", 0.5163, 0.532, 0.8661], ["O", 0.5868, 0.3631, 0.909], ["O", 0.175, 0.1724, 0.754], ["O", 0.5884, 0.0791, 0.75], ["O", 0.1195, 0.7767, 0.909], ["Hf", 0.8123, 0.8478, 0.7318], ["Hf", 0.4376, 0.3041, 0.9391], ["O", 0.0387, 0.5535, 0.8595], ["O", 0.5786, 0.706, 0.9162], ["O", 0.5027, 0.992, 0.962], ["O", 0.0938, 0.7567, 0.7273], ["Hf", 0.816, 0.715, 0.7962], ["Hf", 0.6606, 0.3512, 0.6911], ["O", 0.551, 0.1494, 0.7035], ["O", 0.263, 0.0373, 0.7156], ["O", 0.8713, 0.9143, 0.8093]]}, "definitions": "The barrier for holes is the channel's valence edge less the insulator's, and that for electrons is the insulator's conduction edge less the channel's. By our own rule, the glass's valence edge passes over one filled level for every 20 anions, which in oxides usually puts it 0.2 to 0.7 eV under the highest, and with nitrogen can put it further. Its conduction edge passes over up to as many empty levels that are spread over fewer than ten atoms.", "run_times": ["r²SCAN and HSE06 on the channel's crystal (4 atoms): 11 s on 16 vCPUs (Intel Xeon).", "melt, quench and vibrations of the glass with PET-MAD, 6 runs (116 atoms): 1,076 to 4,463 s each on 4 vCPUs (AMD EPYC, Intel Xeon).", "r²SCAN relaxation of the glass in the DFT code, 6 runs (116 atoms): 196 to 1,174 s each on 16 vCPUs (AMD EPYC, Intel Xeon).", "levels of the glass in the DFT code, once with HSE06 and twice with dielectric-dependent PBE0, 6 runs (116 atoms): 834 to 1,668 s each on 16 vCPUs (Intel Xeon).", "melt and quench of the insulator on the channel with PET-MAD, 10 runs (293 atoms): 822 to 1,838 s each on 16 vCPUs (AMD EPYC, Intel Xeon).", "r²SCAN relaxation of the stack in the DFT code, 10 runs (383 atoms): 527 to 938 s each on 16 vCPUs (AMD EPYC, Intel Xeon)."]}